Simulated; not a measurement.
{"formula": "AcScZn2Al2", "space_group": "P-3m1", "property": "orbital make-up of the electronic states", "method": {"name": "r²SCAN, with Löwdin's projections of the states", "program": "our DFT code", "known_error": "In our tests on 61 crystals, our DFT code and VASP agreed within 0.05 eV on a centre and 1 point on a share nine times in ten, but another choice of orbitals often changes a share by 10 to 60% of itself, and typically moves a centre by 0.1 eV, or by 0.3 for an early metal's d and 0.7 for a metal's p."}, "notes": ["Our DFT code projects the states on free atoms' orbitals, made orthogonal by Löwdin's method, and our own script averages over energy, so counts and shares are approximate.", "The values leave out spin–orbit coupling."], "caution": "The crystal's structure or ground state is in some doubt; see the notes after the results.", "values": {"filled_shells": null, "shares_at_the_fermi_level_percent": null}, "structure": {"cell": {"a": 4.434, "c": 7.707}, "sites": [["Ac", "1a", 0, 0, 0], ["Sc", "1b", 0, 0, 0.5], ["Zn", "2d", "1/3", "2/3", 0.3161], ["Al", "2d", "1/3", "2/3", 0.6977]], "relaxed_in": "r²SCAN", "starting_structure": "a calculated one from the Alexandria database"}, "ground_state": {"method": "r²SCAN", "program": "our DFT code", "energy_above_hull_meV_per_atom": 0, "magnetic_order": "ferromagnetic", "kind_of_order_is_decided_in_this_method": false}, "notes_on_the_results": {"notes": ["A run for this analysis departs from the ground state's: a moment differs by 0.19 μB. So one of the two isn't converged, or they are in different states. For that reason its figures, which follow, don't count as the crystal's values. Filled states per atom, of the shells that this analysis covers, with their centre, and in brackets their mean energies around the 10% and the 90% mark: Ac 6d, 2.5 electrons at −1.74 eV (−5.86 to −0.17); Ac 5f, 0.3 electrons at −2.49 eV (−6.43 to −0.36); Sc 3d, 2.0 electrons at −1.83 eV (−5.41 to −0.22); Zn 3d, 9.9 electrons at −7.42 eV (−7.63 to −7.24); Al 3p, 2.9 electrons at −2.27 eV (−6.38 to −0.57). Energies are from the Fermi level, and states are counted down to −12 eV, or −17 for Ac 6d, Sc 3d, Zn 3d and Al 3p. A shell may have gaps between its marks, and a little weight in a distant band can pull either one far out. The d shells of Ac and Sc are wide enough to take in part of their neighbours' states, so their counts can be too high. The f shell of Ac is empty in the free atom, so what is counted in it is mixed in from other states, and depends much on the projection.", "A run for this analysis departs from the ground state's: a moment differs by 0.19 μB. So one of the two isn't converged, or they are in different states. For that reason its figures, which follow, don't count as the crystal's values. States at the Fermi level, per eV and per atom of each element: Ac 6d 1.092, Ac 5f 0.072, Sc 3d 0.812, Zn 3d 0.017 and Al 3p 0.286. So the states there are 37% Ac 6d, 2% Ac 5f, 28% Sc 3d, 1% Zn 3d, 20% Al 3p and 12% in other orbitals. The d shells of Ac and Sc are wide enough to take in part of their neighbours' states, so their shares can be too high. All the states, of both spins, per eV and atom: 0.487 at the Fermi level. Below it they average 0.653 over 0.3 eV and 0.637 over 1.5 eV, and above it 0.428 and 0.471. Within 1.5 eV of the Fermi level, and averaged over about 0.1 eV, that density is highest (0.91) at −1.05 eV, and stays above half of that from −1.88 to +0.08 eV, which reaches beyond those 1.5 eV. It is lowest (0.40) at +0.50 eV.", "The remaining notes are on the crystal's structure and ground state.", "The magnetic order is undecided, since the lowest states are too close to rank with confidence. DFT often gives a metal weak moments that the real one lacks, so this one's may not be real."]}, "run_times": {"this_property": ["Our DFT code, r²SCAN single point with density of states, 4 runs (6 atoms, 2,601-point k-mesh for the density of states, spin-polarised): from 40 s (1,372 k-points) to 2.6 min (405 k-points) on 16 vCPUs, summing to 5.0 min."]}}